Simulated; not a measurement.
{"material": "bilayer Nb₂AgTe₄", "family": "van der Waals bilayers", "design": {"layer": "Nb2AgTe4"}, "joint": "bilayer Nb₂AgTe₄", "method": "Two layers in vacuum, at 0 K, with their atoms and lattice relaxed in r²SCAN+rVV10 (PAW, 500 eV, and 700 eV for the lattice). They are also pressed up to 1.2 Å closer and relaxed again, and the lower minimum is kept. Stiffnesses are those between the layers' centres of mass, with each plane of atoms free to move as a whole, and that for shear is the mean of two directions. The parted layers keep the joint's lattice. Where a crystal has two unlike gaps that alternate, only one is calculated. Band gaps are found on a k-mesh, where any spin–orbit shift is r²SCAN's, and any shift to HSE06 is interpolated from a mesh that may be coarser. Energies and forces have no spin–orbit coupling or dipole correction. No other stacking, magnetic order or charge-density wave is sought.", "check_against_measurements": {"summary": "Against the shear modes of few-layer graphene, hBN and 18 stacks of chalcogenides, measured by Raman scattering or pump and probe, the mean shear stiffness was 38% off in a change between two of them, and it met the check's bar only without Bi₂Te₃ (Zhao et al., 2014), which had been set aside beforehand. It was too low in every case, and by 26 to 62% in the tellurides, among them MnBi₂Te₄ (Bartram et al., 2022), the only magnet or ternary, and one crystal's softer direction was threefold off (Froehlicher et al., 2017). Against breathing modes the normal stiffness was too low in 17 of 20 crystals, and most of its error is from Bi₂Te₃ and MnBi₂Te₄, whose measurements others contradict. The gap was 0.15 Å wider on average than 26 bulk crystals' (Crystallography Open Database), or 0.08 Å without the four whose outermost atoms are pnictogens. The work of separation missed its bar, and at 0.19 J/m² off in a change did no better than predicting none.", "properties": {"shear stiffness": {"bar": "met", "least_change_taken_as_resolved": "40%"}, "normal stiffness": {"bar": "missed, with an error in a change of 76% on all 20 crystals, against a bar of 28%, and 104% for predicting no change", "least_change_taken_as_resolved": "80%"}, "gap between the layers": {"bar": "missed, with an error in a change of 0.33 Å, against a bar of 0.15, and 0.64 for predicting no change", "least_change_taken_as_resolved": "0.35 Å"}}, "failed": {"work of separation": "an error in a change of 0.19 J/m², against a bar of 0.10 and 0.19 for predicting no change"}}, "start": "The layers began as they lie in a library's structure of the crystal, which a learned potential had relaxed. The library doesn't list that structure as measured. Their gap began at 3.55 Å. Once relaxed, they were pressed 1.2 Å closer and relaxed again, which led to the same energy, within 0.002 J/m².", "spins": "The calculation has no spin polarisation.", "k_mesh": [17, 17], "values": {"normal_stiffness_GPa_per_nm": 66.1, "breathing_mode_per_cm": 18.1, "breathing_mode_share_of_rigid_motion": 0.97, "shear_stiffness_GPa_per_nm": 9.7, "shear_modes_per_cm": [6.9, 6.9], "gap_between_outermost_nuclei_angstrom": 3.339, "nearest_atoms": "Te–Te", "nearest_distance_angstrom": 3.98, "work_of_separation_J_per_m2": 0.459, "rigid_pull_angstrom_and_J_per_m2": [[-0.364, 0.0798], [-0.184, 0.0172], [-0.004, 0.0], [0.176, 0.0112], [0.356, 0.0385], [0.536, 0.0739], [0.716, 0.1121], [0.896, 0.15], [1.076, 0.1855]], "one_layer_as_it_lies_in_the_joint": {"method": "r²SCAN+rVV10 without spin–orbit coupling", "band_gap_eV": 0}, "bilayer": {"method": "r²SCAN+rVV10 without spin–orbit coupling", "band_gap_eV": 0}}, "structure_before_relaxing": {"lattice_angstrom": [[3.7681, 0.0, 0.0], [-1.8841, 3.2633, 0.0], [0.0, 0.0, 43.2]], "symbols": ["Nb", "Te", "Te", "Ag", "Te", "Nb", "Te", "Nb", "Te", "Te", "Ag", "Te", "Nb", "Te"], "positions_angstrom": [[0.0, 0.0, 18.02], [1.884, 1.088, 16.227], [1.884, 1.088, 19.827], [0.0, 0.0, 14.285], [0.0, 0.0, 11.592], [1.884, 1.088, 9.812], [0.0, 0.0, 8.008], [0.0, 0.0, 33.385], [1.884, 1.088, 31.593], [1.884, 1.088, 35.192], [0.0, 0.0, 29.65], [0.0, 0.0, 26.957], [1.884, 1.088, 25.177], [0.0, 0.0, 23.373]], "layer": [0, 0, 0, 0, 0, 0, 0, 1, 1, 1, 1, 1, 1, 1]}, "structure": {"lattice_angstrom": [[3.7371, 0.0, 0.0], [-1.8686, 3.2364, 0.0], [0.0, 0.0, 43.2]], "symbols": ["Nb", "Te", "Te", "Ag", "Te", "Nb", "Te", "Nb", "Te", "Te", "Ag", "Te", "Nb", "Te"], "positions_angstrom": [[0.0, 0.0, 18.153], [1.869, 1.079, 16.362], [1.869, 1.079, 19.939], [0.0, 0.0, 14.455], [0.0, 0.0, 11.785], [1.869, 1.079, 10.016], [0.0, 0.0, 8.226], [0.0, 0.0, 33.189], [1.869, 1.079, 31.406], [1.869, 1.079, 34.978], [0.0, 0.0, 29.503], [0.0, 0.0, 26.835], [1.869, 1.079, 25.064], [0.0, 0.0, 23.278]], "layer": [0, 0, 0, 0, 0, 0, 0, 1, 1, 1, 1, 1, 1, 1]}, "run_times": ["r²SCAN+rVV10 relaxation of the lattice in the DFT code, 2 runs (14 atoms): 237 to 398 s each on 16 vCPUs (AMD EPYC).", "r²SCAN+rVV10 relaxation, 3 runs (7 to 14 atoms): 18 to 66 s each on 16 vCPUs (AMD EPYC).", "r²SCAN+rVV10 single points, 9 runs (14 atoms): 112 to 1,586 s each on 16 vCPUs (AMD EPYC, Intel Xeon).", "r²SCAN+rVV10 band edges, 2 runs (7 to 14 atoms): 13 to 20 s each on 16 vCPUs (AMD EPYC)."]}